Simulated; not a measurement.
{"formula": "La3MoO7", "space_group": "P2_12_12_1", "property": "magnetic ground state among collinear orders", "method": {"name": "r²SCAN+U (U = 2.7 eV on Mo)", "program": "dft", "known_error": "On oxides and halides with a U in our tests, it told rightly whether a magnet has a net moment or is an antiferromagnet in 158 of 184, missed measured ordered moments by 0.3 μB on average, and gave an order to 10 of 11 that really have none."}, "notes": ["The moments are spins alone, and a site's is that within a sphere whose radius is about 0.4 of its atom's shortest bond. That holds only a third to three quarters of a 4d or 5d ion's spin.", "A label such as O4 counts that element's sites, in the structure's order.", "The gap in r²SCAN+U may be too narrow, but a U on Mo or W can also open a gap in a crystal that is really a metal.", "A U can give moments to a compound with one d electron that really has none, as it does the metal SrVO₃, and VO₂, whose ions really pair."], "caution": "Some of these results are doubtful; see the notes after them.", "values": {"magnetic_order": "antiferromagnetic", "kind_of_order_is_decided_in_this_method": true, "net_moment_μB_per_formula_unit": 0.0, "site_moments_μB": {"Mo": [0.49, -0.49], "O4": [0.04, -0.04], "O6": [0.03, -0.03]}, "list_of_orders": [{"order": "the ground state's order (spins opposed in all of the Mo–Mo pairs at 3.86 Å, all at 6.72 Å and all at 6.78 Å)", "energy_meV_per_magnetic_atom": -15.2}, {"order": "spins opposed in all of the Mo–Mo pairs at 3.86 Å, half at 6.72 Å and half at 6.78 Å", "energy_meV_per_magnetic_atom": -14.9}, {"order": "spins opposed in all of the Mo–Mo pairs at 3.86 Å, none at 6.72 Å and none at 6.78 Å", "energy_meV_per_magnetic_atom": -14.6}, {"order": "spins opposed in half of the Mo–Mo pairs at 3.86 Å, all at 6.72 Å and all at 6.78 Å", "energy_meV_per_magnetic_atom": -7.2}, {"order": "parallel spins", "energy_meV_per_magnetic_atom": 0}]}, "structure": {"cell": {"a": 7.652, "b": 7.738, "c": 11.098}, "sites": [["La", "4a", 0.0294, 0.0093, 0.2462], ["La", "4a", 0.1919, 0.2539, 0.5198], ["La", "4a", 0.2012, 0.2445, 0.9656], ["Mo", "4a", 0.0028, 0.4988, 0.7499], ["O", "4a", 0.0105, 0.7617, 0.3813], ["O", "4a", 0.039, 0.748, 0.118], ["O", "4a", 0.0758, 0.2555, 0.7422], ["O", "4a", 0.1279, 0.5534, 0.6113], ["O", "4a", 0.175, 0.9653, 0.6293], ["O", "4a", 0.1922, 0.5313, 0.8695], ["O", "4a", 0.2112, 0.9623, 0.871]], "relaxed_in": "r²SCAN+U (U = 2.7 eV on Mo)", "starting_structure": "a calculated one from the Materials Project"}, "ground_state": {"method": "r²SCAN+U", "program": "dft", "energy_above_hull_meV_per_atom": 0}, "notes_on_the_results": {"notes": ["By their coarse meshes of k-points, the list's energies can be several meV off.", "Spins are opposed in all of the Mo–Mo pairs at 3.87 Å. The spins form alternating (011) layers, 3.2 Å apart. The pairs that O bridges at over 140° are Mo–O–Mo at 3.87 Å (146°), all opposed.", "This is the lowest state found from 12 collinear starts. The list's distances and energies, per Mo, are from rougher runs with fewer k-points, on the structure relaxed from parallel spins. With the two compared states relaxed and with the full k-points, this state lies 22 meV per Mo below parallel spins. The list leaves out further states, from −7.2 up.", "The electrons with a U may settle in several states, and this is the lowest that a search found in this cell. A run that starts from free atoms' orbitals, with high parallel spins, ends instead in another insulating state. Before DFT's relaxation, which may have begun from a structure that a learned potential had relaxed, that lies 11 meV per atom above the lowest state that a search of the orbitals finds."]}}